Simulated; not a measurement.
{"formula": "KNaHfTe3", "space_group": "C2/m", "property": "orbital make-up of the electronic states", "method": {"name": "r²SCAN+rVV10, with Löwdin's projections of the states", "program": "our DFT code", "known_error": "In our tests on 61 crystals, our DFT code and VASP agreed within 0.05 eV on a centre and 1 point on a share nine times in ten, but another choice of orbitals often changes a share by 10 to 60% of itself, and typically moves a centre by 0.1 eV, or by 0.3 for an early metal's d and 0.7 for a metal's p."}, "notes": ["Our DFT code projects the states on free atoms' orbitals, made orthogonal by Löwdin's method, and our own script averages over energy, so counts and shares are approximate.", "A shell's centre is the mean energy of the middle 80% of its filled states, over all its element's atoms, and its marks are the means around their 10% and 90% points. Its count includes its share of the bonds, so a formally empty shell has one too.", "Energies are from the valence-band top, and states are counted down to −17 eV. A shell may have gaps between its marks, so its centre is a mean and needn't be a level. Weight in a distant band can pull a mark far out, and the centre too.", "The shares of the highest filled and the lowest empty state are means over any states that are degenerate with them. Those within 0.3 eV can differ, since a flatter band nearby can outweigh that state.", "The rest of the states lies in shells that aren't named, such as most elements' outer s, or in no orbital, as between the atoms. Most metals' empty p shells aren't projected on, so their neighbours' counts and shares take in part of that weight.", "These states are calculated without spin–orbit coupling, which would split Hf 5d and Te 5p.", "The remaining notes are on the crystal's structure and ground state.", "The gap in r²SCAN+rVV10 is typically 20 to 30% too narrow, by our tests.", "With spin–orbit coupling a gap in r²SCAN+rVV10 is usually too narrow, so it needn't be nearer the real one than the gap without."], "structure": {"cell": {"a": 7.565, "b": 12.928, "c": 8.162, "beta": 106.84}, "sites": [["K", "4g", 0, 0.3455, 0], ["Na", "2a", 0, 0, 0], ["Na", "2d", 0, 0.5, 0.5], ["Hf", "4h", 0, 0.1701, 0.5], ["Te", "4i", 0.1958, 0, 0.7113], ["Te", "8j", 0.2485, 0.3226, 0.7088]], "relaxed_in": "r²SCAN+rVV10", "starting_structure": "a calculated one from the Open Quantum Materials Database"}, "values": {"filled_shells": {"K 3p": {"electrons_per_atom": 6.0, "centre_eV": -13.93, "lower_mark_eV": -14.0, "upper_mark_eV": -13.9}, "Hf 5d": {"electrons_per_atom": 2.6, "centre_eV": null, "lower_mark_eV": null, "upper_mark_eV": -1.2}, "Te 5s": {"electrons_per_atom": 1.8, "centre_eV": -10.43, "lower_mark_eV": -11.0, "upper_mark_eV": -9.3}, "Te 5p": {"electrons_per_atom": 4.8, "centre_eV": -1.97, "lower_mark_eV": -3.5, "upper_mark_eV": -0.7}}, "shares_within_0.3_eV_of_the_valence_band_top_percent": {"Te 5p": 94, "Hf 5d": 4, "the rest": 2}, "shares_within_0.3_eV_of_the_conduction_band_bottom_percent": {"Hf 5d": 76, "Te 5p": 11, "Te 5s": 1, "the rest": 13}, "shares_of_the_highest_filled_state_percent": {"Te 5p": 95, "Hf 5d": 3, "the rest": 2}, "shares_of_the_lowest_empty_state_percent": {"Hf 5d": 72, "Te 5p": 8, "Te 5s": 1, "the rest": 19}}, "ground_state": {"method": "r²SCAN+rVV10", "program": "our DFT code", "energy_above_hull_meV_per_atom": 5, "magnetic_order": "none"}, "notes_on_the_results": {"notes": ["Part of Hf 5d lies far down, among the s bands, which pull its lower mark down to −8.1 eV, and can pull its centre too, which comes out at −2.72 eV, so neither is given as a value.", "The highest energy at which K 3p holds most of the states is −13.87 eV, and the next band begins 0.70 eV above that."]}, "run_times": {"this_property": ["Our DFT code, r²SCAN+rVV10 single point with density of states (12 atoms, 4×4×4 k-mesh, 567-point k-mesh for the density of states): 1.9 min on 16 vCPUs (Intel Xeon)."]}}